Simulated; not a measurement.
{"material": "amorphous SiO₂/largely crystalline HfO₂ with an oxide layer of 75% Mo and 25% Pa", "family": "dipole layers between amorphous silica and largely crystalline hafnia", "design": {"dopant": "Pa", "codopant": "Mo", "share": 75}, "added_cations_1e14_per_cm2": {"Mo": 5.44, "Pa": 1.81}, "method": "Learned potentials made this structure. NEP89 quenched the two films, and PET-MAD relaxed them, and then, with every mass set to 25 u, melted the middle of the stack at 5000 K, held it at 3200 K for 4.5 ps, cooled it to 1400 K in 9 ps and then to 100 K, and relaxed it. r²SCAN at 500 eV (PAW, Γ point, dipole correction) then relaxed it for up to 12 steps, towards 0.12 eV/Å. Atoms tagged 0 stayed where the potentials put them, and those tagged 2 moved as one body. The undoped stacks' and crystalline oxides' values were calculated beforehand in the DFT code, with the same PAW files. A threshold shift is the vacuum step of a blank, which is the same stack with a layer of HfO₂, less this stack's.", "check_against_measurements": "This method missed its check: for six elements, differences between mean shifts were 0.32 V off, where 0.25 was allowed and predicting no change gives 0.44. That supports a large change's direction, and not its size. The other quantities are unchecked. No measured shift was compared for Mo. No measured shift was compared for Pa.", "limits": "There is no silicon channel, gate metal or fixed charge, and the layer was put at the interface by hand. The potentials have no explicit long-range electrostatics. PET-MAD's energies favour large dipoles more than r²SCAN's do, so it probably exaggerates differences between layers. The slab's free faces can set its gap. The melt's height is fixed by an assumed volume for each oxide, which the added thickness mostly repeats.", "note": "This is one small glass. Its step scatters from glass to glass by 0.6 to 1.2 V, depending on the layer, so only the mean of many is a prediction. A state's shares are as the DFT code divides it among the atoms, and another division would give other shares.", "zero_of_the_shifts": "The blank only adds HfO₂ to HfO₂, which should shift nothing, yet its vacuum step lies 0.26 ± 0.05 V from that of the stack with no layer, for an unknown cause. So the zero of these shifts is unsure by about that much, and those from the blank were mostly more negative than the measured ones. This layer's mean shift is negative from the blank and positive from the stack with no layer, so the calculation doesn't show which way it moves a threshold.", "threshold_shift_of_all_cells_V": {"mean": -0.238, "standard_error": 0.08, "cells": 124, "mean_from_the_stack_with_no_layer": 0.026}, "r2SCAN": {"vacuum_step_hafnia_less_silica_eV": -1.286, "slab_gap_eV": 2.514, "highest_filled_state_shares": {"O": 0.95, "Si": 0.0, "Hf": 0.05, "Mo": 0.0, "Pa": 0.0}, "lowest_empty_state_shares": {"O": 0.36, "Si": 0.0, "Hf": 0.02, "Mo": 0.57, "Pa": 0.04}, "threshold_shift_V": -0.306, "largest_force_left_eV_per_angstrom": 0.093, "dopants": {"Mo": {"effective_coordination_number": 4.06, "oxygen_bond_angstrom": 1.795, "share_of_its_oxygens_on_Si": 0.04, "share_of_its_oxygens_on_Hf": 0.44}, "Pa": {"effective_coordination_number": 4.46, "oxygen_bond_angstrom": 2.098, "share_of_its_oxygens_on_Si": 0.1, "share_of_its_oxygens_on_Hf": 0.3}}, "Si_O_Si_bridges": 47, "oxygens_on_one_Si": 2, "O_O_bonds": 0}, "structure_from_the_learned_potentials": {"cell_angstrom": [10.5, 10.5, 30.0], "elements": "O O O Si O Si O Si O O O Si Si O Si O Si O O Si O O O Si Si O O O Si Si O Si O Si O Si O Si O Si O O Si O Si O O O O Si O O O O O O O O O O Si O Si O Si O O O O O Si O O O O O Hf O Hf Hf Hf Hf O O O O Hf O O Hf O O Hf O O Hf O O Hf O O O Hf O O O O Hf O Hf Hf O O O Hf O Hf O Hf O Hf O O Hf O O O O O O O O O O Hf Hf O Hf O Hf O O Hf O Mo O O O O O Pa O O O O O O O Mo O O O Mo O O Mo Mo Pa O O O O O Mo O", "tags": "0001011001011100000101101101110001101010100110110100101011000011010100011111211122112121222222122211211121212212221112121112222121121121221221121111111111111111111111111111111", "positions_angstrom": [[5.747, 2.725, 7.346], [1.735, 3.892, 5.377], [0.318, 4.396, 7.524], [6.286, 3.048, 8.826], [6.294, 5.914, 7.206], [4.836, 3.703, 11.307], [1.366, 3.95, 9.962], [0.259, 4.372, 5.896], [9.318, 0.576, 5.116], [9.428, 7.334, 11.446], [5.131, 6.697, 5.11], [9.576, 8.831, 10.836], [0.469, 4.977, 9.06], [8.156, 8.839, 14.891], [8.843, 1.992, 5.776], [10.344, 5.91, 5.493], [7.461, 5.685, 8.308], [9.013, 8.357, 5.756], [1.593, 8.544, 7.48], [6.546, 9.039, 10.81], [6.5, 4.325, 5.155], [5.557, 8.935, 9.54], [9.982, 10.061, 11.858], [5.953, 2.95, 5.757], [1.486, 8.0, 8.99], [2.723, 6.663, 16.12], [3.918, 0.04, 8.342], [9.633, 5.137, 10.009], [8.582, 6.09, 10.82], [4.19, 8.943, 8.71], [9.634, 3.344, 5.286], [9.035, 6.769, 5.958], [1.346, 0.962, 8.148], [1.698, 3.276, 11.389], [5.89, 2.619, 11.93], [6.416, 5.857, 5.577], [0.279, 8.744, 9.756], [2.049, 9.017, 5.997], [6.793, 1.752, 9.646], [10.226, 0.905, 8.179], [7.451, 6.499, 9.688], [4.352, 7.884, 7.449], [3.193, 3.701, 6.105], [1.235, 6.402, 8.995], [6.235, 6.244, 12.445], [0.735, 9.336, 5.14], [2.94, 8.386, 9.618], [5.044, 5.193, 11.953], [9.304, 1.963, 7.345], [6.882, 1.5, 11.269], [8.743, 6.346, 7.53], [9.842, 10.011, 7.452], [1.411, 4.188, 12.756], [4.4, 3.028, 5.192], [8.088, 9.136, 10.263], [3.531, 5.275, 6.586], [5.121, 3.778, 9.7], [3.315, 3.105, 11.496], [7.236, 1.981, 5.441], [2.794, 10.474, 6.105], [9.833, 9.723, 5.852], [7.792, 6.409, 5.002], [9.88, 1.11, 11.286], [8.446, 1.736, 11.725], [3.943, 6.858, 6.213], [9.779, 1.005, 9.691], [7.516, 4.09, 8.625], [9.573, 1.009, 15.832], [2.828, 7.73, 5.399], [3.059, 2.506, 7.228], [2.815, 0.906, 7.457], [6.355, 10.484, 11.567], [6.174, 8.945, 17.41], [9.268, 5.472, 21.17], [4.316, 8.869, 15.26], [5.258, 6.438, 16.896], [0.482, 5.619, 24.567], [5.704, 0.12, 21.11], [3.871, 5.0, 16.976], [0.633, 1.189, 20.869], [2.233, 8.283, 23.463], [7.481, 5.62, 24.567], [2.462, 0.127, 20.791], [5.326, 3.646, 17.5], [7.483, 6.872, 22.984], [4.662, 0.318, 18.81], [9.232, 8.283, 23.466], [5.667, 2.792, 21.391], [7.48, 4.148, 23.18], [5.729, 3.032, 23.47], [0.481, 9.398, 23.18], [9.23, 4.472, 24.995], [7.483, 0.367, 24.573], [7.48, 1.621, 22.992], [9.209, 6.015, 13.912], [0.482, 0.366, 24.574], [5.736, 9.72, 24.995], [2.232, 4.47, 24.997], [2.19, 3.936, 19.57], [2.208, 7.988, 21.305], [7.484, 9.401, 23.176], [5.742, 7.967, 21.289], [7.494, 6.507, 20.92], [5.676, 5.492, 21.089], [5.726, 1.664, 24.946], [8.961, 3.296, 18.116], [2.23, 6.912, 24.935], [0.469, 6.569, 20.898], [5.731, 6.915, 24.937], [3.98, 5.619, 24.566], [5.691, 4.011, 19.671], [3.978, 4.146, 23.177], [9.23, 9.718, 24.998], [9.233, 1.662, 24.946], [2.097, 9.067, 19.487], [9.286, 8.016, 21.348], [5.92, 9.115, 19.484], [2.229, 1.66, 24.948], [9.251, 9.227, 19.658], [5.729, 4.474, 24.992], [4.09, 1.34, 20.911], [4.028, 5.281, 19.158], [2.27, 4.081, 17.616], [2.229, 3.029, 23.472], [0.481, 6.871, 22.982], [3.982, 6.872, 22.982], [2.234, 9.717, 24.993], [3.98, 8.154, 19.375], [9.234, 6.913, 24.939], [7.558, 7.788, 19.417], [6.694, 1.366, 16.722], [0.481, 1.619, 22.99], [0.5, 7.83, 19.347], [0.458, 4.33, 15.507], [9.23, 3.031, 23.471], [3.993, 6.685, 20.821], [3.978, 1.62, 22.99], [5.734, 8.283, 23.463], [2.229, 5.476, 20.94], [3.984, 0.367, 24.573], [3.986, 9.399, 23.179], [8.92, 2.862, 21.093], [7.401, 1.265, 20.827], [0.482, 4.146, 23.18], [5.143, 1.709, 17.692], [2.219, 9.218, 17.34], [0.487, 10.363, 19.314], [8.446, 3.692, 15.405], [1.493, 8.885, 14.66], [8.012, 6.115, 16.44], [6.413, 7.721, 15.84], [7.623, 5.477, 11.966], [6.139, 6.496, 14.028], [0.717, 1.984, 11.635], [6.63, 2.248, 19.215], [9.288, 0.302, 21.112], [0.285, 5.11, 19.272], [6.233, 7.764, 11.781], [8.075, 1.98, 15.6], [2.33, 2.66, 21.355], [3.938, 2.643, 19.337], [1.737, 2.006, 14.571], [9.451, 5.638, 15.521], [10.468, 7.035, 16.025], [9.274, 9.12, 17.544], [1.795, 3.682, 14.51], [9.344, 3.992, 19.62], [9.93, 9.266, 15.734], [3.945, 1.553, 16.521], [7.567, 10.332, 19.387], [0.504, 2.706, 19.624], [7.449, 1.468, 14.132], [7.569, 4.871, 19.518], [2.738, 8.394, 15.836], [3.402, 4.226, 15.038]]}, "structure_after_r2SCAN": {"cell_angstrom": [10.5, 10.5, 30.0], "elements": "O O O Si O Si O Si O O O Si Si O Si O Si O O Si O O O Si Si O O O Si Si O Si O Si O Si O Si O Si O O Si O Si O O O O Si O O O O O O O O O O Si O Si O Si O O O O O Si O O O O O Hf O Hf Hf Hf Hf O O O O Hf O O Hf O O Hf O O Hf O O Hf O O O Hf O O O O Hf O Hf Hf O O O Hf O Hf O Hf O Hf O O Hf O O O O O O O O O O Hf Hf O Hf O Hf O O Hf O Mo O O O O O Pa O O O O O O O Mo O O O Mo O O Mo Mo Pa O O O O O Mo O", "tags": "0001011001011100000101101101110001101010100110110100101011000011010100011111211122112121222222122211211121212212221112121112222121121121221221121111111111111111111111111111111", "positions_angstrom": [[5.747, 2.725, 7.346], [1.735, 3.892, 5.377], [0.318, 4.396, 7.524], [6.295, 3.038, 8.825], [6.294, 5.914, 7.206], [4.828, 3.674, 11.291], [1.354, 3.939, 9.98], [0.259, 4.372, 5.896], [9.318, 0.576, 5.116], [9.411, 7.32, 11.475], [5.131, 6.697, 5.11], [9.57, 8.8, 10.822], [0.479, 4.969, 9.06], [8.094, 8.65, 15.031], [8.843, 1.992, 5.776], [10.344, 5.91, 5.493], [7.461, 5.685, 8.308], [9.013, 8.357, 5.756], [1.593, 8.544, 7.48], [6.544, 9.014, 10.798], [6.5, 4.325, 5.155], [5.554, 8.924, 9.532], [9.984, 10.035, 11.824], [5.953, 2.95, 5.757], [1.493, 7.981, 8.984], [2.546, 6.381, 16.097], [3.918, 0.04, 8.342], [9.641, 5.146, 10.002], [8.58, 6.079, 10.819], [4.186, 8.942, 8.706], [9.634, 3.344, 5.286], [9.035, 6.769, 5.958], [1.346, 0.962, 8.148], [1.695, 3.245, 11.398], [5.883, 2.593, 11.915], [6.416, 5.857, 5.577], [0.266, 8.697, 9.742], [2.049, 9.017, 5.997], [6.811, 1.745, 9.644], [10.226, 0.905, 8.179], [7.452, 6.496, 9.688], [4.352, 7.884, 7.449], [3.193, 3.701, 6.105], [1.268, 6.381, 8.982], [6.222, 6.21, 12.422], [0.735, 9.336, 5.14], [2.938, 8.386, 9.617], [5.032, 5.166, 11.925], [9.304, 1.963, 7.345], [6.885, 1.478, 11.268], [8.743, 6.346, 7.53], [9.842, 10.011, 7.452], [1.402, 4.111, 12.791], [4.4, 3.028, 5.192], [8.085, 9.103, 10.247], [3.531, 5.275, 6.586], [5.118, 3.754, 9.689], [3.311, 3.074, 11.479], [7.236, 1.981, 5.441], [2.794, 10.474, 6.105], [9.833, 9.723, 5.852], [7.792, 6.409, 5.002], [9.877, 1.084, 11.275], [8.448, 1.705, 11.737], [3.943, 6.858, 6.213], [9.761, 0.995, 9.682], [7.516, 4.09, 8.625], [9.407, 0.762, 15.71], [2.828, 7.73, 5.399], [3.059, 2.506, 7.228], [2.815, 0.906, 7.457], [6.36, 10.459, 11.551], [6.034, 8.739, 17.469], [9.201, 5.269, 21.212], [4.21, 8.575, 15.246], [5.076, 6.273, 16.851], [0.418, 5.406, 24.622], [5.639, -0.08, 21.164], [3.762, 4.779, 17.034], [0.579, 0.99, 20.929], [2.169, 8.07, 23.517], [7.417, 5.407, 24.622], [2.407, -0.076, 20.842], [5.242, 3.448, 17.541], [7.418, 6.659, 23.038], [4.577, 0.148, 18.884], [9.167, 8.07, 23.52], [5.61, 2.588, 21.432], [7.415, 3.935, 23.234], [5.664, 2.819, 23.524], [0.416, 9.185, 23.234], [9.166, 4.259, 25.049], [7.418, 0.154, 24.628], [7.415, 1.408, 23.046], [9.082, 5.847, 14.023], [0.417, 0.153, 24.628], [5.672, 9.507, 25.049], [2.167, 4.257, 25.051], [2.112, 3.742, 19.643], [2.136, 7.788, 21.353], [7.42, 9.188, 23.23], [5.68, 7.761, 21.336], [7.417, 6.31, 20.974], [5.598, 5.287, 21.154], [5.662, 1.451, 25.0], [8.946, 3.247, 18.118], [2.165, 6.699, 24.989], [0.409, 6.377, 20.956], [5.667, 6.702, 24.991], [3.916, 5.406, 24.62], [5.632, 3.82, 19.725], [3.914, 3.933, 23.231], [9.165, 9.505, 25.052], [9.168, 1.449, 25.0], [2.032, 8.867, 19.537], [9.219, 7.807, 21.406], [5.852, 8.923, 19.539], [2.164, 1.447, 25.002], [9.183, 9.048, 19.739], [5.664, 4.261, 25.046], [4.027, 1.138, 20.962], [3.96, 5.093, 19.202], [2.171, 3.868, 17.682], [2.165, 2.816, 23.526], [0.417, 6.658, 23.036], [3.917, 6.659, 23.036], [2.169, 9.504, 25.047], [3.91, 7.962, 19.437], [9.169, 6.7, 24.994], [7.492, 7.603, 19.479], [6.619, 1.194, 16.742], [0.417, 1.406, 23.044], [0.431, 7.64, 19.407], [0.365, 4.206, 15.536], [9.165, 2.818, 23.525], [3.925, 6.485, 20.874], [3.914, 1.407, 23.044], [5.67, 8.07, 23.517], [2.176, 5.273, 21.017], [3.919, 0.154, 24.627], [3.922, 9.186, 23.233], [8.828, 2.677, 21.131], [7.329, 1.077, 20.879], [0.417, 3.933, 23.234], [5.064, 1.528, 17.754], [2.112, 8.937, 17.369], [0.43, 10.173, 19.379], [8.323, 3.488, 15.426], [1.378, 8.645, 14.715], [7.798, 5.868, 16.472], [6.291, 7.553, 15.875], [7.616, 5.448, 11.951], [6.098, 6.447, 14.005], [0.724, 1.942, 11.609], [6.58, 2.058, 19.246], [9.226, 0.117, 21.17], [0.248, 4.925, 19.351], [6.229, 7.733, 11.76], [7.926, 1.775, 15.548], [2.264, 2.45, 21.397], [3.876, 2.451, 19.383], [1.583, 1.866, 14.544], [9.286, 5.427, 15.624], [10.266, 6.854, 16.179], [9.211, 8.986, 17.642], [1.698, 3.538, 14.546], [9.284, 3.818, 19.683], [9.881, 9.051, 15.846], [3.883, 1.335, 16.571], [7.497, 10.142, 19.45], [0.413, 2.516, 19.694], [7.232, 1.348, 14.082], [7.494, 4.688, 19.583], [2.638, 8.114, 15.86], [3.327, 3.971, 15.106]]}, "run_times": ["melt and quench of 2 cells with the learned potential PET-MAD, 64 runs (175 atoms): 2,319 to 5,600 s each on 4 vCPUs (AMD EPYC, Intel Xeon).", "r²SCAN relaxation, 127 runs (175 atoms): 278 to 2,631 s each on 16 vCPUs (AMD EPYC, Intel Xeon).", "HSE06 single point, 4 runs (175 atoms): 526 to 1,227 s each on 16 vCPUs (AMD EPYC, Intel Xeon)."]}